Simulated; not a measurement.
{"formula": "SrPd2SnSb", "space_group": "P4/nmm", "property": "electric field gradients and quadrupole couplings", "method": {"name": "r²SCAN", "program": "our DFT code", "known_error": "In our tests on 74 crystals, 83 quadrupole couplings of various elements lay typically 10% from the measured ones, and within 25% four times in five, though small ones can be far off."}, "notes": ["The gradients are for atoms at rest. Vzz is the tensor's principal value of largest size. A coupling is the size of eQVzz/h, for the isotope's tabulated quadrupole moment Q (Stone, IAEA, INDC(NDS)-0833, 2021). A site's number counts its element's sites in the structure's order.", "Spin–orbit coupling is left out, which can move the gradients at and beside Sn and Sb. In our tests it moved some heavy elements' by next to nothing, and Bi's in Bi₂Se₃ by over half."], "caution": "Some of these results are doubtful; see the notes after them.", "structure": {"origin_choice": 2, "cell": {"a": 4.593, "c": 10.965}, "sites": [["Sr", "2c", 0.25, 0.25, 0.2416], ["Pd", "2a", 0.75, 0.25, 0], ["Pd", "2c", 0.25, 0.25, 0.6313], ["Sn", "2b", 0.75, 0.25, 0.5], ["Sb", "2c", 0.25, 0.25, 0.8726]], "relaxed_in": "r²SCAN", "starting_structure": "a calculated one from the Open Quantum Materials Database"}, "values": {"sites": {"Sr": {"Vzz_1e21_V_per_m2": 1.37, "asymmetry": 0.0, "isotope": "87Sr", "quadrupole_coupling_size_MHz": 10.1, "highest_NQR_line_MHz": 1.69}, "Pd1": {"Vzz_1e21_V_per_m2": 1.73, "asymmetry": 0.0, "isotope": "105Pd", "quadrupole_coupling_size_MHz": 27.6, "highest_NQR_line_MHz": 8.27}, "Pd2": {"Vzz_1e21_V_per_m2": -1.8, "asymmetry": 0.0, "isotope": "105Pd", "quadrupole_coupling_size_MHz": 28.7, "highest_NQR_line_MHz": 8.62}, "Sn": {"Vzz_1e21_V_per_m2": -12.1, "asymmetry": 0.0}, "Sb": {"Vzz_1e21_V_per_m2": 4.27, "asymmetry": 0.0, "Vzz_axis": "along c (towards a neighbouring Pd)", "isotope": "121Sb", "quadrupole_coupling_size_MHz": 56.0, "highest_NQR_line_MHz": 16.8}}}, "ground_state": {"method": "r²SCAN", "program": "our DFT code", "energy_above_hull_meV_per_atom": 0, "magnetic_order": "none"}, "notes_on_the_results": {"notes": ["At Sb, a coarser mesh of k-points changes the gradient by 6%.", "By Löwdin's projections, Sb's p orbital along the axis of Vzz holds 1.14 electrons, and the two across it 1.21 each on average. These counts move charge from anions to cations, so they compare only between sites with like neighbours, and to about 0.03 electron. In our tests an imbalance of under 0.2 electron followed the gradient poorly.", "The gradient at Pd1 and Pd2 is what is left of large parts that cancel. In our repeats of gradients over 0.3 × 10²¹ V/m² that passed our other checks, our DFT code's and VASP's sizes differed by over a quarter at 3 of 36 sites of Pd and 12 of 55 of Pt.", "At Sr, Pd1, Pd2 and Sn, a coarser mesh of k-points may change the gradient by up to a quarter, or by 0.04 × 10²¹ V/m² where it is small.", "The remaining notes are on the crystal's structure and ground state.", "The crystal's relaxation began in space group P2_1/m with 10 atoms in the primitive cell, and ended within 0.03 Å of the higher symmetry of space group P4/nmm."]}, "run_times": {"this_property": ["Our DFT code, r²SCAN single point with electric field gradients, 2 runs (10 atoms): 18 s (784 k-points) and 37 s (1,620 k-points) on 16 vCPUs (AMD EPYC).", "Our DFT code, r²SCAN single point (10 atoms, 384 k-points): 22 s on 16 vCPUs (AMD EPYC).", "Together these used 21 vCPU-minutes."]}}